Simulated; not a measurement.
{"series": "Core levels after adsorption of the compounds MCp2 on bare GaN(10-10)", "what_changes": "the central atom M", "about": "These values are gathered from the members' own records, and the series may have further members that aren't given here. A pair of members is compared in the methods that have both. The methods disagree on it if two put it in opposite orders, each by more than any stated margin, and it's otherwise too close to tell if one is within that margin. Signs are counted likewise. A percentage is null where the mean size is within the margin. Agreement between methods doesn't show that they're right.", "quantities": [{"quantity": "shift of the named atom's line from the free molecule's, in eV", "methods_and_checks": ["Plane-wave PAW DFT in VASP 6.6.1, as the difference of total energies with and without a core hole, corrected on a surface for the hole's periodic images. Each functional takes the same structure, which r²SCAN+rVV10 in our DFT code relaxed, mostly from a learned potential's proposal. Each element's binding energies are tied to one measured line, so the functionals' agreement on their size shows little, and it's their changes between members that test them. The runs have a frozen core, and on our test molecules r²SCAN's 2p shifts of Al, Si, P and S were on average 6 to 7% larger than all-electron PySCF's, by up to 0.6 eV, and some metals' were off by as large a share or more. A small shift whose initial- and final-state parts nearly cancel can be off by a larger one. A member with unlike atoms of an element gives the sort that its note names. Unless the quantity names an element, that atom can be of another element from one member to the next, as the one that binds comes first. Outside metals each face has its own zero, its vacuum level, so a change of binding energy between faces includes that of their potentials, and spectra wouldn't show it as it stands. Members can differ in their site and coverage, and their own records have the known errors."], "members": [{"member": "MgCp2", "note": "2p3/2 of Mg in MgCp2, bonded to 4 C, and to 2 N of the surface; counted from free MgCp2's Mg bonded to 10 C; its own record has a doubt; its sort is unchecked against measurements", "r²SCAN": -0.79, "HSE06": -0.8, "PBEsol": -0.85}, {"member": "RuCp2", "note": "3d5/2 of Ru in RuCp2, bonded to 9 C, and to Ga of the surface; counted from free RuCp2's Ru bonded to 10 C; its own record has a doubt; its sort is unchecked against measurements", "r²SCAN": -0.35, "HSE06": -0.45, "PBEsol": -0.4}], "agreement": {"margin": 0.1, "all methods": {"on_each_member's_sign": {"agree": 2, "disagree": 0}, "on_each_pair's_order": {"agree": 1, "disagree": 0}}, "HSE06 against r²SCAN": {"on_each_member's_sign": {"agree": 2, "disagree": 0}, "on_each_pair's_order": {"agree": 1, "disagree": 0}, "mean_difference": -0.055, "mean_absolute_difference_as_percent_of_the_mean_size": 9.6, "mean_absolute_difference_in_changes_between_members_as_percent_of_their_mean_size": 20.5}, "PBEsol against r²SCAN": {"on_each_member's_sign": {"agree": 2, "disagree": 0}, "on_each_pair's_order": {"agree": 1, "disagree": 0}, "mean_difference": -0.055, "mean_absolute_difference_as_percent_of_the_mean_size": 9.6, "mean_absolute_difference_in_changes_between_members_as_percent_of_their_mean_size": 2.3}}}, {"quantity": "C 1s binding energy from the clean face's vacuum level, in eV", "methods_and_checks": ["Plane-wave PAW DFT in VASP 6.6.1, as the difference of total energies with and without a core hole, corrected on a surface for the hole's periodic images. Each functional takes the same structure, which r²SCAN+rVV10 in our DFT code relaxed, mostly from a learned potential's proposal. Each element's binding energies are tied to one measured line, so the functionals' agreement on their size shows little, and it's their changes between members that test them. The runs have a frozen core, and on our test molecules r²SCAN's 2p shifts of Al, Si, P and S were on average 6 to 7% larger than all-electron PySCF's, by up to 0.6 eV, and some metals' were off by as large a share or more. A small shift whose initial- and final-state parts nearly cancel can be off by a larger one. A member with unlike atoms of an element gives the sort that its note names. Unless the quantity names an element, that atom can be of another element from one member to the next, as the one that binds comes first. Outside metals each face has its own zero, its vacuum level, so a change of binding energy between faces includes that of their potentials, and spectra wouldn't show it as it stands. Members can differ in their site and coverage, and their own records have the known errors."], "members": [{"member": "MgCp2", "note": "1s of C in MgCp2, bonded to H and 2 C, and to Ga of the surface; its own record has a doubt; its sort is unchecked against measurements", "r²SCAN": 289.34, "HSE06": 289.33, "PBEsol": 289.44}, {"member": "RuCp2", "note": "1s of C in RuCp2, bonded to H and 2 C, and to N of the surface; its own record has a doubt; its sort is unchecked against measurements", "r²SCAN": 290.58, "HSE06": 290.62, "PBEsol": 290.64}], "agreement": {"margin": 0.1, "all methods": {"on_each_member's_sign": {"agree": 2, "disagree": 0}, "on_each_pair's_order": {"agree": 1, "disagree": 0}}, "HSE06 against r²SCAN": {"on_each_member's_sign": {"agree": 2, "disagree": 0}, "on_each_pair's_order": {"agree": 1, "disagree": 0}, "mean_difference": 0.015, "mean_absolute_difference_as_percent_of_the_mean_size": 0.0, "mean_absolute_difference_in_changes_between_members_as_percent_of_their_mean_size": 4.0}, "PBEsol against r²SCAN": {"on_each_member's_sign": {"agree": 2, "disagree": 0}, "on_each_pair's_order": {"agree": 1, "disagree": 0}, "mean_difference": 0.08, "mean_absolute_difference_as_percent_of_the_mean_size": 0.0, "mean_absolute_difference_in_changes_between_members_as_percent_of_their_mean_size": 3.2}}}, {"quantity": "shift from the substrate's own line, of a surface atom that the species has changed, in eV", "methods_and_checks": ["Plane-wave PAW DFT in VASP 6.6.1, as the difference of total energies with and without a core hole, corrected on a surface for the hole's periodic images. Each functional takes the same structure, which r²SCAN+rVV10 in our DFT code relaxed, mostly from a learned potential's proposal. Each element's binding energies are tied to one measured line, so the functionals' agreement on their size shows little, and it's their changes between members that test them. The runs have a frozen core, and on our test molecules r²SCAN's 2p shifts of Al, Si, P and S were on average 6 to 7% larger than all-electron PySCF's, by up to 0.6 eV, and some metals' were off by as large a share or more. A small shift whose initial- and final-state parts nearly cancel can be off by a larger one. A member with unlike atoms of an element gives the sort that its note names. Unless the quantity names an element, that atom can be of another element from one member to the next, as the one that binds comes first. Outside metals each face has its own zero, its vacuum level, so a change of binding energy between faces includes that of their potentials, and spectra wouldn't show it as it stands. Members can differ in their site and coverage, and their own records have the known errors."], "members": [{"member": "MgCp2", "note": "2p3/2 of surface Ga bonded to 3 N, and to C of the species; its own record has a doubt; its sort is unchecked against measurements", "r²SCAN": 0.16, "HSE06": 0.19, "PBEsol": 0.15}, {"member": "RuCp2", "note": "2p3/2 of surface Ga bonded to 3 N, and to Ru of the species; its own record has a doubt; its sort is unchecked against measurements", "r²SCAN": -0.27, "HSE06": -0.24, "PBEsol": -0.24}], "agreement": {"margin": 0.1, "all methods": {"on_each_member's_sign": {"agree": 2, "disagree": 0}, "on_each_pair's_order": {"agree": 1, "disagree": 0}}, "HSE06 against r²SCAN": {"on_each_member's_sign": {"agree": 2, "disagree": 0}, "on_each_pair's_order": {"agree": 1, "disagree": 0}, "mean_difference": 0.03, "mean_absolute_difference_as_percent_of_the_mean_size": 14.0, "mean_absolute_difference_in_changes_between_members_as_percent_of_their_mean_size": 0.0}, "PBEsol against r²SCAN": {"on_each_member's_sign": {"agree": 2, "disagree": 0}, "on_each_pair's_order": {"agree": 1, "disagree": 0}, "mean_difference": 0.01, "mean_absolute_difference_as_percent_of_the_mean_size": 9.3, "mean_absolute_difference_in_changes_between_members_as_percent_of_their_mean_size": 9.3}}}]}